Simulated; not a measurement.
{"material": "amorphous SiO₂/largely crystalline HfO₂ with an oxide layer of 50% Rb and 50% Zr", "family": "dipole layers between amorphous silica and largely crystalline hafnia", "design": {"dopant": "Rb", "codopant": "Zr", "share": 50}, "added_cations_1e14_per_cm2": {"Rb": 3.63, "Zr": 3.63}, "method": "Learned potentials made this structure. NEP89 quenched the two films, and PET-MAD relaxed them, and then, with every mass set to 25 u, melted the middle of the stack at 5000 K, held it at 3200 K for 4.5 ps, cooled it to 1400 K in 9 ps and then to 100 K, and relaxed it. r²SCAN at 500 eV (PAW, Γ point, dipole correction) then relaxed it for up to 12 steps, towards 0.12 eV/Å. Atoms tagged 0 stayed where the potentials put them, and those tagged 2 moved as one body. The undoped stacks' and crystalline oxides' values were calculated beforehand in the DFT code, with the same PAW files. A threshold shift is the vacuum step of a blank, which is the same stack with a layer of HfO₂, less this stack's.", "check_against_measurements": "This method missed its check: for six elements, differences between mean shifts were 0.32 V off, where 0.25 was allowed and predicting no change gives 0.44. That supports a large change's direction, and not its size. The other quantities are unchecked. No measured shift was compared for Rb. No measured shift was compared for Zr.", "limits": "There is no silicon channel, gate metal or fixed charge, and the layer was put at the interface by hand. The potentials have no explicit long-range electrostatics. PET-MAD's energies favour large dipoles more than r²SCAN's do, so it probably exaggerates differences between layers. The slab's free faces can set its gap. The melt's height is fixed by an assumed volume for each oxide, which the added thickness mostly repeats.", "note": "This is one small glass. Its step scatters from glass to glass by 0.6 to 1.2 V, depending on the layer, so only the mean of many is a prediction. A state's shares are as the DFT code divides it among the atoms, and another division would give other shares.", "zero_of_the_shifts": "The blank only adds HfO₂ to HfO₂, which should shift nothing, yet its vacuum step lies 0.26 ± 0.05 V from that of the stack with no layer, for an unknown cause. So the zero of these shifts is unsure by about that much, and those from the blank were mostly more negative than the measured ones.", "threshold_shift_of_all_cells_V": {"mean": -1.13, "standard_error": 0.084, "cells": 127, "mean_from_the_stack_with_no_layer": -0.869}, "r2SCAN": {"vacuum_step_hafnia_less_silica_eV": -0.921, "slab_gap_eV": 4.001, "highest_filled_state_shares": {"Si": 0.05, "O": 0.91, "Hf": 0.0, "Zr": 0.0, "Rb": 0.03}, "lowest_empty_state_shares": {"Si": 0.0, "O": 0.4, "Hf": 0.6, "Zr": 0.0, "Rb": 0.0}, "threshold_shift_V": -0.863, "largest_force_left_eV_per_angstrom": 0.041, "dopants": {"Rb": {"effective_coordination_number": 6.87, "oxygen_bond_angstrom": 3.047, "share_of_its_oxygens_on_Si": 0.61, "share_of_its_oxygens_on_Hf": 0.43}, "Zr": {"effective_coordination_number": 4.61, "oxygen_bond_angstrom": 2.04, "share_of_its_oxygens_on_Si": 0.35, "share_of_its_oxygens_on_Hf": 0.59}}, "Si_O_Si_bridges": 44, "oxygens_on_one_Si": 8, "O_O_bonds": 0}, "structure_from_the_learned_potentials": {"cell_angstrom": [10.5, 10.5, 29.0], "elements": "Si Si Si O O Si O Si O O O O O Si O Si O Si O O O Si O O Si O O O O O Si Si Si O Si Si O Si O O O O Si O Si O O O O O Si Si O O O Si Si O O O Si O O Si O O O O O O O O O O Hf O Hf Hf Hf O O Hf O O O O O O Hf Hf O Hf Hf O O Hf Hf O O Hf Hf Hf O O O Hf O Hf O Hf Hf O O O O O Hf O O Hf O O O O O O O O O O Hf O O O O O Hf O O Hf O O O Hf Zr O O O O Rb Rb Zr Zr Rb Rb O O O O O Zr O", "tags": "011111111000010101011101111100100011001111100111110000000001000010010111211122221121122112212122121221212111221211121122111121211211222121222221111111111111111111", "positions_angstrom": [[6.223, 4.49, 6.405], [6.201, 4.468, 9.571], [8.371, 2.527, 10.359], [6.024, 1.353, 12.543], [9.016, 7.674, 12.975], [1.353, 5.57, 10.596], [1.051, 4.779, 9.245], [0.024, 7.296, 12.589], [0.173, 5.903, 11.699], [4.187, 0.811, 5.754], [7.568, 8.087, 5.856], [6.368, 3.982, 7.933], [7.666, 4.291, 5.657], [4.108, 8.327, 11.356], [9.73, 7.758, 7.337], [5.445, 0.35, 11.415], [4.166, 2.169, 7.948], [7.599, 1.057, 12.91], [9.373, 4.705, 7.591], [8.582, 1.849, 11.83], [3.198, 7.529, 15.252], [2.851, 9.0, 15.868], [4.89, 8.663, 6.209], [1.313, 5.466, 16.352], [7.608, 8.312, 12.452], [7.036, 5.837, 9.699], [7.682, 8.059, 10.816], [6.778, 10.419, 10.575], [3.679, 10.112, 8.048], [10.27, 10.38, 7.065], [7.46, 0.124, 9.117], [9.988, 9.17, 8.078], [6.169, 7.696, 6.665], [6.127, 0.39, 8.23], [6.616, 7.391, 9.807], [3.918, 5.341, 11.845], [9.416, 6.224, 5.307], [9.2, 7.764, 5.802], [9.601, 3.475, 9.962], [2.459, 4.743, 11.422], [3.617, 6.963, 12.062], [0.536, 8.476, 11.517], [1.506, 8.468, 10.163], [8.571, 9.499, 8.756], [10.389, 3.931, 8.604], [5.132, 7.75, 10.283], [8.354, 1.46, 9.162], [6.953, 3.3, 10.407], [1.87, 6.928, 9.914], [7.853, 9.937, 12.916], [9.216, 4.729, 5.961], [3.746, 9.859, 6.428], [6.428, 7.874, 8.288], [5.076, 3.48, 5.799], [2.205, 9.547, 5.887], [0.645, 10.102, 5.731], [0.906, 2.618, 6.062], [0.977, 9.071, 8.699], [0.717, 1.18, 5.259], [4.903, 4.812, 10.597], [3.995, 2.358, 6.328], [5.842, 6.102, 6.366], [2.51, 2.918, 5.936], [4.596, 0.791, 8.711], [4.464, 1.009, 10.303], [0.59, 2.769, 7.682], [10.373, 3.712, 5.385], [2.885, 9.138, 10.631], [10.183, 8.895, 5.036], [6.431, 7.549, 13.131], [4.785, 9.579, 12.154], [4.183, 4.907, 13.379], [9.876, 4.666, 22.142], [6.346, 0.991, 18.255], [8.341, 4.901, 17.994], [2.882, 9.245, 18.825], [1.127, 0.531, 22.435], [6.376, 8.439, 23.531], [2.872, 3.192, 23.534], [6.376, 9.913, 22.142], [8.126, 0.827, 20.265], [9.866, 2.3, 19.744], [6.375, 1.94, 21.949], [1.214, 0.812, 20.231], [4.772, 8.499, 20.098], [4.624, 1.896, 23.907], [1.126, 1.901, 23.907], [4.545, 0.826, 20.212], [6.428, 2.171, 19.899], [9.876, 3.194, 23.534], [2.877, 9.916, 22.148], [9.809, 7.453, 19.87], [6.373, 3.191, 23.533], [0.981, 8.586, 20.092], [1.126, 7.149, 23.907], [9.879, 8.444, 23.536], [4.76, 9.927, 18.622], [2.876, 1.943, 21.948], [6.46, 8.822, 18.304], [4.625, 0.529, 22.433], [4.623, 5.777, 22.427], [8.171, 10.049, 18.529], [6.379, 7.189, 21.945], [2.894, 6.305, 18.388], [8.121, 1.896, 23.905], [1.012, 9.976, 18.591], [6.448, 5.875, 18.301], [2.849, 2.2, 19.71], [8.127, 7.146, 23.9], [1.125, 5.782, 22.431], [6.486, 7.336, 19.82], [1.122, 4.343, 23.96], [1.165, 3.336, 20.067], [4.844, 3.342, 19.599], [7.998, 3.351, 19.576], [4.624, 4.337, 23.955], [1.22, 4.862, 18.628], [1.146, 6.043, 20.32], [9.882, 1.945, 21.95], [2.876, 8.441, 23.534], [2.49, 10.428, 15.043], [7.978, 10.457, 16.532], [8.138, 8.592, 20.105], [10.136, 6.258, 18.242], [8.124, 4.338, 23.956], [10.057, 3.721, 18.192], [9.878, 9.916, 22.147], [8.228, 6.027, 20.195], [9.914, 0.871, 18.347], [6.375, 4.663, 22.142], [2.879, 7.57, 19.939], [8.821, 6.002, 16.153], [4.627, 7.144, 23.9], [2.874, 7.193, 21.947], [9.886, 7.195, 21.948], [4.173, 9.568, 16.682], [8.124, 5.778, 22.429], [4.64, 6.029, 20.281], [2.872, 4.665, 22.145], [8.125, 0.527, 22.434], [4.628, 9.586, 23.959], [8.124, 9.588, 23.959], [1.128, 9.591, 23.964], [4.508, 5.023, 18.45], [0.062, 6.949, 16.228], [5.097, 1.781, 15.768], [2.503, 3.274, 15.196], [1.38, 8.797, 16.67], [9.773, 8.799, 18.146], [6.203, 7.856, 15.773], [6.835, 4.891, 14.094], [7.013, 1.669, 16.217], [3.153, 5.364, 15.171], [10.138, 10.213, 14.693], [10.376, 3.846, 14.132], [2.597, 1.121, 17.944], [7.931, 1.746, 14.324], [4.585, 5.128, 16.378], [7.537, 3.479, 16.82], [2.865, 3.715, 18.218], [3.18, 1.615, 15.984], [0.608, 7.075, 14.097]]}, "structure_after_r2SCAN": {"cell_angstrom": [10.5, 10.5, 29.0], "elements": "Si Si Si O O Si O Si O O O O O Si O Si O Si O O O Si O O Si O O O O O Si Si Si O Si Si O Si O O O O Si O Si O O O O O Si Si O O O Si Si O O O Si O O Si O O O O O O O O O O Hf O Hf Hf Hf O O Hf O O O O O O Hf Hf O Hf Hf O O Hf Hf O O Hf Hf Hf O O O Hf O Hf O Hf Hf O O O O O Hf O O Hf O O O O O O O O O O Hf O O O O O Hf O O Hf O O O Hf Zr O O O O Rb Rb Zr Zr Rb Rb O O O O O Zr O", "tags": "011111111000010101011101111100100011001111100111110000000001000010010111211122221121122112212122121221212111221211121122111121211211222121222221111111111111111111", "positions_angstrom": [[6.223, 4.49, 6.405], [6.314, 4.469, 9.509], [8.403, 2.48, 10.23], [6.3, 1.186, 12.553], [9.199, 7.408, 12.921], [1.517, 5.521, 10.543], [1.091, 4.738, 9.224], [0.25, 7.256, 12.552], [0.426, 5.853, 11.715], [4.187, 0.811, 5.754], [7.568, 8.087, 5.856], [6.368, 3.982, 7.933], [7.666, 4.291, 5.657], [4.235, 8.269, 11.336], [9.73, 7.758, 7.337], [5.563, 0.286, 11.417], [4.166, 2.169, 7.948], [7.914, 0.838, 12.729], [9.373, 4.705, 7.591], [8.733, 1.639, 11.557], [4.149, 7.307, 14.885], [3.964, 8.787, 15.543], [4.89, 8.663, 6.209], [2.272, 5.366, 16.031], [7.863, 8.15, 12.318], [7.208, 5.8, 9.627], [7.964, 7.966, 10.682], [6.854, 10.325, 10.529], [3.679, 10.112, 8.048], [10.27, 10.38, 7.065], [7.47, 0.126, 9.064], [9.988, 9.17, 8.078], [6.169, 7.696, 6.665], [6.127, 0.39, 8.23], [6.785, 7.353, 9.768], [4.103, 5.303, 11.668], [9.416, 6.224, 5.307], [9.2, 7.764, 5.802], [9.612, 3.473, 9.938], [2.647, 4.665, 11.307], [3.693, 6.886, 11.971], [0.652, 8.45, 11.455], [1.607, 8.426, 10.097], [8.571, 9.499, 8.756], [10.389, 3.931, 8.604], [5.338, 7.706, 10.346], [8.306, 1.502, 8.968], [7.017, 3.301, 10.408], [1.962, 6.887, 9.814], [8.185, 9.742, 12.748], [9.216, 4.729, 5.961], [3.746, 9.859, 6.428], [6.428, 7.874, 8.288], [5.076, 3.48, 5.799], [2.205, 9.547, 5.887], [0.645, 10.102, 5.731], [0.906, 2.618, 6.062], [0.977, 9.071, 8.699], [0.717, 1.18, 5.259], [4.962, 4.857, 10.332], [3.995, 2.358, 6.328], [5.842, 6.102, 6.366], [2.51, 2.918, 5.936], [4.596, 0.791, 8.711], [4.567, 0.992, 10.323], [0.59, 2.769, 7.682], [10.373, 3.712, 5.385], [3.014, 9.056, 10.556], [10.183, 8.895, 5.036], [6.616, 7.433, 12.908], [4.849, 9.543, 12.146], [4.68, 4.777, 13.059], [11.079, 4.306, 21.785], [7.527, 0.588, 17.97], [9.492, 4.575, 17.773], [4.077, 8.903, 18.545], [2.33, 0.171, 22.078], [7.579, 8.079, 23.175], [4.075, 2.833, 23.177], [7.579, 9.553, 21.786], [9.32, 0.468, 19.91], [11.069, 1.927, 19.402], [7.578, 1.581, 21.592], [2.395, 0.476, 19.915], [5.972, 8.136, 19.753], [5.827, 1.536, 23.55], [2.329, 1.541, 23.55], [5.731, 0.477, 19.866], [7.616, 1.819, 19.574], [11.079, 2.835, 23.178], [4.08, 9.556, 21.792], [10.968, 7.115, 19.557], [7.576, 2.832, 23.177], [2.132, 8.224, 19.703], [2.329, 6.789, 23.551], [11.082, 8.084, 23.179], [5.949, 9.551, 18.274], [4.079, 1.584, 21.592], [7.649, 8.441, 17.928], [5.829, 0.169, 22.077], [5.826, 5.418, 22.071], [9.334, 9.71, 18.145], [7.582, 6.83, 21.588], [4.065, 5.944, 17.994], [9.325, 1.537, 23.549], [2.213, 9.634, 18.24], [7.595, 5.509, 17.981], [4.025, 1.845, 19.376], [9.33, 6.786, 23.544], [2.328, 5.423, 22.075], [7.651, 6.985, 19.466], [2.325, 3.983, 23.604], [2.353, 2.999, 19.703], [6.04, 2.975, 19.188], [9.205, 2.991, 19.298], [5.827, 3.978, 23.598], [2.378, 4.519, 18.264], [2.378, 5.685, 19.966], [11.085, 1.586, 21.594], [4.08, 8.082, 23.177], [3.616, 10.248, 14.796], [9.166, 10.233, 16.184], [9.318, 8.248, 19.746], [11.252, 5.86, 18.008], [9.327, 3.979, 23.6], [11.239, 3.34, 17.815], [11.081, 9.556, 21.791], [9.386, 5.663, 19.861], [11.099, 0.474, 18.026], [7.578, 4.303, 21.785], [4.063, 7.19, 19.58], [9.821, 5.74, 15.997], [5.83, 6.784, 23.544], [4.078, 6.833, 21.59], [11.09, 6.835, 21.591], [5.339, 9.181, 16.359], [9.328, 5.418, 22.073], [5.795, 5.665, 19.909], [4.076, 4.306, 21.789], [9.329, 0.168, 22.078], [5.831, 9.226, 23.602], [9.327, 9.228, 23.603], [2.331, 9.232, 23.607], [5.678, 4.659, 18.054], [0.949, 6.872, 16.081], [6.077, 1.64, 15.739], [3.413, 3.094, 14.977], [2.531, 8.613, 16.399], [10.884, 8.359, 17.688], [7.34, 7.32, 15.495], [7.428, 4.54, 13.382], [8.026, 1.388, 16.006], [4.08, 5.206, 14.991], [11.168, 10.195, 14.149], [11.096, 3.509, 14.591], [3.654, 0.764, 17.658], [8.518, 1.541, 14.033], [5.682, 4.87, 16.003], [8.719, 3.124, 16.576], [4.023, 3.333, 17.808], [4.161, 1.487, 15.76], [0.992, 7.316, 13.991]]}, "run_times": ["melt and quench of 2 cells with the learned potential PET-MAD, 64 runs (162 atoms): 2,123 to 4,220 s each on 4 vCPUs (AMD EPYC, Intel Xeon).", "r²SCAN relaxation, 127 runs (162 atoms): 100 to 1,238 s each on 16 vCPUs (AMD EPYC, Intel Xeon).", "HSE06 single point, 4 runs (162 atoms): 411 to 592 s each on 16 vCPUs (AMD EPYC)."]}